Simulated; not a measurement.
{"material": "amorphous P₂Zr₂O₉ on GaAs", "family": "amorphous insulators on silicon, germanium and other cubic channels", "design": {"channel": "GaAs", "host": "Zr", "guest": "P", "share": 0.5, "nitrogen": 0}, "what": "one periodic stack of amorphous P₂Zr₂O₉ and GaAs(001), with two interfaces", "formula": "Ga48Zr20As40O102P20", "method": "A stack is periodic, with two abrupt interfaces on GaAs(001), and has no native oxide, interlayer, hydrogen or fixed charge. Both of the channel's faces end in Ga. The insulator has just enough extra anions to take the electrons of the faces' cut bonds. The insulator was melted and quenched between the faces by the learned potential PET-MAD, with every mass set to 25 u, under restraints that keep the channel whole, its back bonds free of anions, the anions apart and the film unpolarised. Then r²SCAN relaxed it for up to about eight steps at one k-point, with the channel's inner planes held, and lined up the two sides by the potentials at their atoms. The insulator's edges are medians over 6 cells of the glass alone, which PET-MAD quenched and r²SCAN relaxed. They are from PBE0 with 1/ε∞ of exact exchange, in one snapshot of PET-MAD's zero-point and 300 K vibrations. The channel's edges are HSE06's at r²SCAN's lattice, with the valence edge raised as spin–orbit coupling raises r²SCAN's. The code is our DFT code, but for the channel's lattice and spin–orbit shift and the glass's ε∞, which are VASP's.", "check_against_measurements": {"summary": "This method failed its check, against internal photoemission from one group on 12 channels and photoemission from seven groups on silicon. Between channels, a change in the insulator's conduction edge over the channel's valence edge was 0.68 eV off (root mean square), where 0.5 was allowed and predicting no change gives 0.70. A change of insulator was 0.69 eV off for electrons, against 0.64, and 0.87 for holes, against 0.92. Without silica, both were about twice as far off as predicting no change. Against internal photoemission, the conduction edges of insulators other than silica lay 0.5 eV too low on silicon, on average, and 0.5 eV too high on germanium. Barriers for holes were 0.7 eV too high on average, and Al₂O₃'s and HfO₂'s on silicon 0.9 to 2.3 eV too high. Nine of the alloy channels weren't compared, SiGe among them. The channel's gap, which the barrier for electrons subtracts, is unchecked, as are the density, the permittivity and the bonds.", "properties": {}}, "caveats": ["The potential feels no long-range field, and it sets where the ions near the interface end up, and so the interface's dipole. Melting eight pairs again in r²SCAN moved their mean barriers by up to 0.7 eV, and the standard errors leave that out.", "A stack has a gap if r²SCAN gives it over 0.3 eV at its one k-point. The others are averaged in, and the mean is unsound if they are the majority.", "By our own rule, a cell is partly crystallised if its cations' strongest Bragg peak is over half a perfect crystal's. Glassy ones have 0.15 to 0.4 of it, and some lie between.", "The hybrid's gaps of these glasses can miss those of real films by about 2 eV either way. Silica's is 9.9 eV against a measured 8.9 (Afanas'ev and Stesmans, 2000)."], "this_stack": {"electron_barrier_ev": 2.784, "hole_barrier_ev": 3.604, "r2scan_gap_at_one_k_point_ev": 1.758}, "mean_of_all_stacks": {"electron_barrier_ev": 2.627, "hole_barrier_ev": 3.757, "percent_with_a_gap": 70.0}, "partly_crystallised": false, "strongest_bragg_peak_of_the_cations": 0.229, "mean_atom_of_the_channel_faces": {"bonds_to_insulator_anions": 2.062, "bonds_to_insulator_cations": 0.0, "bonds_along_the_face": 0.0, "share_with_under_four_bonds": 0.0}, "largest_force_left_ev_angstrom": 0.082, "quench_ps": 13.8, "structure_from_learned_potential": {"lattice_angstrom": [[11.336, 0.0, 0.0], [0.0, 11.336, 0.0], [0.0, 0.0, 31.615]], "sites_fractional": [["Ga", 0.9851, 0.0061, 0.4546], ["Ga", 0.2516, 0.2816, 0.4545], ["Ga", 0.9849, 0.4952, 0.4404], ["Ga", 0.2453, 0.762, 0.442], ["Ga", 0.4903, 0.0028, 0.4594], ["Ga", 0.7007, 0.1987, 0.4492], ["Ga", 0.4814, 0.4564, 0.4522], ["Ga", 0.7453, 0.734, 0.4494], ["As", 0.1221, 0.3741, 0.4023], ["As", 0.3589, 0.1211, 0.4114], ["As", 0.109, 0.8833, 0.4032], ["As", 0.3849, 0.626, 0.4076], ["As", 0.6193, 0.3614, 0.4045], ["As", 0.8593, 0.1147, 0.4048], ["As", 0.6143, 0.8698, 0.4102], ["As", 0.8695, 0.6291, 0.3994], ["Ga", 0.9937, 0.2442, 0.3601], ["Ga", 0.246, 0.0025, 0.3605], ["Ga", 0.9984, 0.7527, 0.357], ["Ga", 0.2535, 0.5041, 0.3606], ["Ga", 0.4889, 0.241, 0.3609], ["Ga", 0.7414, 0.9895, 0.3601], ["Ga", 0.501, 0.7477, 0.3602], ["Ga", 0.7431, 0.4935, 0.3587], ["As", 0.125, 0.125, 0.3138], ["As", 0.375, 0.375, 0.3138], ["As", 0.125, 0.625, 0.3138], ["As", 0.375, 0.875, 0.3138], ["As", 0.625, 0.125, 0.3138], ["As", 0.875, 0.375, 0.3138], ["As", 0.625, 0.625, 0.3138], ["As", 0.875, 0.875, 0.3138], ["Ga", 0.0, 0.0, 0.2689], ["Ga", 0.25, 0.25, 0.2689], ["Ga", 0.0, 0.5, 0.2689], ["Ga", 0.25, 0.75, 0.2689], ["Ga", 0.5, 0.0, 0.2689], ["Ga", 0.75, 0.25, 0.2689], ["Ga", 0.5, 0.5, 0.2689], ["Ga", 0.75, 0.75, 0.2689], ["As", 0.125, 0.375, 0.2241], ["As", 0.375, 0.125, 0.2241], ["As", 0.125, 0.875, 0.2241], ["As", 0.375, 0.625, 0.2241], ["As", 0.625, 0.375, 0.2241], ["As", 0.875, 0.125, 0.2241], ["As", 0.625, 0.875, 0.2241], ["As", 0.875, 0.625, 0.2241], ["Ga", 0.0, 0.25, 0.1793], ["Ga", 0.25, 0.0, 0.1793], ["Ga", 0.0, 0.75, 0.1793], ["Ga", 0.25, 0.5, 0.1793], ["Ga", 0.5, 0.25, 0.1793], ["Ga", 0.75, 0.0, 0.1793], ["Ga", 0.5, 0.75, 0.1793], ["Ga", 0.75, 0.5, 0.1793], ["As", 0.125, 0.125, 0.1345], ["As", 0.375, 0.375, 0.1345], ["As", 0.125, 0.625, 0.1345], ["As", 0.375, 0.875, 0.1345], ["As", 0.625, 0.125, 0.1345], ["As", 0.875, 0.375, 0.1345], ["As", 0.625, 0.625, 0.1345], ["As", 0.875, 0.875, 0.1345], ["Ga", 0.9917, 0.0094, 0.0911], ["Ga", 0.2555, 0.2516, 0.0893], ["Ga", 0.9924, 0.5102, 0.0919], ["Ga", 0.2488, 0.7569, 0.0904], ["Ga", 0.4949, 0.0059, 0.0866], ["Ga", 0.7399, 0.2584, 0.0905], ["Ga", 0.5039, 0.4958, 0.0888], ["Ga", 0.7445, 0.7586, 0.0896], ["As", 0.1312, 0.3947, 0.0521], ["As", 0.3848, 0.1455, 0.0393], ["As", 0.125, 0.8942, 0.0485], ["As", 0.3865, 0.6382, 0.0478], ["As", 0.6175, 0.3667, 0.0415], ["As", 0.8609, 0.1307, 0.0475], ["As", 0.6245, 0.8814, 0.0418], ["As", 0.8724, 0.6372, 0.0446], ["Ga", 0.9936, 0.2703, 0.0176], ["Ga", 0.2561, 0.0103, 0.0033], ["Ga", 0.0114, 0.7628, 0.0063], ["Ga", 0.2333, 0.5426, 0.0102], ["Ga", 0.512, 0.2307, 0.9755], ["Ga", 0.7268, 0.0283, 0.9966], ["Ga", 0.5319, 0.7269, 0.9984], ["Ga", 0.7317, 0.5162, 0.0061], ["O", 0.0021, 0.8188, 0.9493], ["O", 0.1309, 0.6615, 0.9906], ["O", 0.6957, 0.1261, 0.6932], ["O", 0.4244, 0.167, 0.9272], ["P", 0.0591, 0.2184, 0.5198], ["O", 0.5603, 0.4456, 0.5075], ["O", 0.2026, 0.6702, 0.735], ["P", 0.9198, 0.8228, 0.526], ["O", 0.4203, 0.9503, 0.9047], ["O", 0.4012, 0.5156, 0.7174], ["O", 0.2814, 0.7825, 0.921], ["O", 0.6304, 0.361, 0.8848], ["P", 0.6611, 0.5274, 0.5165], ["O", 0.0954, 0.7078, 0.6173], ["O", 0.3443, 0.7613, 0.643], ["P", 0.345, 0.8885, 0.6603], ["P", 0.1452, 0.1698, 0.9478], ["O", 0.9576, 0.3207, 0.5283], ["O", 0.7652, 0.7781, 0.8301], ["O", 0.7607, 0.8029, 0.6574], ["O", 0.1596, 0.6393, 0.4663], ["Zr", 0.0727, 0.9786, 0.6897], ["Zr", 0.4237, 0.6096, 0.8245], ["O", 0.9137, 0.0746, 0.6874], ["O", 0.0969, 0.7341, 0.8683], ["O", 0.2376, 0.3577, 0.6865], ["Zr", 0.6283, 0.239, 0.8395], ["O", 0.7801, 0.4563, 0.5274], ["Zr", 0.2484, 0.1899, 0.7198], ["Zr", 0.5625, 0.0431, 0.7237], ["O", 0.9967, 0.8088, 0.6947], ["P", 0.5477, 0.639, 0.5925], ["O", 0.3867, 0.3341, 0.852], ["Zr", 0.1505, 0.6526, 0.9249], ["O", 0.5294, 0.7331, 0.8117], ["O", 0.0206, 0.15, 0.4807], ["O", 0.3319, 0.9837, 0.6262], ["O", 0.5873, 0.6434, 0.7214], ["O", 0.2123, 0.9036, 0.835], ["O", 0.6482, 0.5979, 0.5584], ["O", 0.6948, 0.3474, 0.7978], ["P", 0.3119, 0.9049, 0.5255], ["Zr", 0.7161, 0.2833, 0.7418], ["O", 0.166, 0.1278, 0.6703], ["P", 0.2849, 0.3347, 0.8196], ["Zr", 0.1878, 0.0822, 0.604], ["P", 0.9559, 0.3102, 0.7669], ["O", 0.5131, 0.0996, 0.8581], ["O", 0.9245, 0.3752, 0.8931], ["O", 0.1689, 0.5862, 0.5439], ["O", 0.295, 0.1033, 0.8671], ["P", 0.9135, 0.4403, 0.9358], ["O", 0.7989, 0.1248, 0.6197], ["P", 0.7973, 0.6939, 0.8653], ["Zr", 0.9343, 0.1887, 0.8661], ["O", 0.1723, 0.2815, 0.5078], ["P", 0.1972, 0.3721, 0.6384], ["O", 0.0593, 0.3718, 0.6397], ["O", 0.0749, 0.9628, 0.6275], ["O", 0.3652, 0.9007, 0.9818], ["O", 0.8353, 0.6834, 0.7539], ["O", 0.2438, 0.8763, 0.484], ["O", 0.239, 0.2685, 0.6118], ["O", 0.8337, 0.7713, 0.905], ["O", 0.0445, 0.1734, 0.9168], ["Zr", 0.6039, 0.7595, 0.6644], ["Zr", 0.5993, 0.5028, 0.9161], ["O", 0.0743, 0.5425, 0.7888], ["O", 0.0402, 0.7515, 0.5195], ["O", 0.6365, 0.8845, 0.7401], ["O", 0.2549, 0.0135, 0.5462], ["O", 0.6746, 0.6062, 0.4782], ["Zr", 0.2137, 0.5092, 0.7355], ["O", 0.7696, 0.1599, 0.8595], ["Zr", 0.0102, 0.6859, 0.7441], ["O", 0.2736, 0.5319, 0.9536], ["O", 0.8943, 0.6074, 0.853], ["O", 0.4742, 0.3829, 0.9501], ["Zr", 0.9331, 0.7524, 0.6347], ["O", 0.1678, 0.3292, 0.8433], ["P", 0.8426, 0.3491, 0.503], ["O", 0.0818, 0.3046, 0.7495], ["O", 0.6415, 0.1388, 0.9702], ["O", 0.8823, 0.4062, 0.7425], ["Zr", 0.1899, 0.0685, 0.8135], ["Zr", 0.0376, 0.4903, 0.8446], ["P", 0.8157, 0.1463, 0.6648], ["O", 0.3033, 0.7991, 0.5551], ["O", 0.9547, 0.3381, 0.8159], ["O", 0.2927, 0.2265, 0.7894], ["O", 0.5865, 0.5905, 0.6358], ["O", 0.4301, 0.598, 0.5772], ["O", 0.0474, 0.535, 0.7065], ["Zr", 0.9302, 0.4435, 0.6745], ["Zr", 0.3258, 0.4041, 0.913], ["O", 0.6158, 0.599, 0.977], ["O", 0.3535, 0.389, 0.4714], ["O", 0.989, 0.5513, 0.932], ["O", 0.2192, 0.2826, 0.9417], ["O", 0.0985, 0.1657, 0.9937], ["O", 0.8685, 0.3856, 0.4579], ["P", 0.0933, 0.6262, 0.5081], ["O", 0.8775, 0.201, 0.7626], ["O", 0.0318, 0.0998, 0.8275], ["O", 0.2682, 0.6979, 0.8209], ["O", 0.2986, 0.4508, 0.794], ["O", 0.6081, 0.1522, 0.7705], ["O", 0.8228, 0.7663, 0.4998], ["O", 0.8927, 0.8171, 0.5727], ["O", 0.2156, 0.0545, 0.9473], ["O", 0.2494, 0.9044, 0.6935], ["O", 0.4073, 0.124, 0.7158], ["O", 0.0702, 0.7892, 0.7931], ["P", 0.3864, 0.8515, 0.9374], ["O", 0.7606, 0.2461, 0.5031], ["O", 0.4754, 0.9007, 0.6794], ["O", 0.4392, 0.9325, 0.5101], ["O", 0.8797, 0.5859, 0.6454], ["O", 0.063, 0.1543, 0.5612], ["O", 0.1604, 0.0564, 0.7505], ["O", 0.9516, 0.3612, 0.9719], ["O", 0.9916, 0.5438, 0.4975], ["P", 0.8952, 0.8836, 0.9268], ["O", 0.5655, 0.7719, 0.5987], ["Zr", 0.678, 0.7451, 0.7729], ["O", 0.7834, 0.474, 0.947], ["O", 0.8284, 0.2823, 0.6777], ["P", 0.5274, 0.5196, 0.7329], ["P", 0.4129, 0.0858, 0.8892], ["O", 0.2416, 0.4929, 0.6251], ["O", 0.4465, 0.5459, 0.8846], ["O", 0.603, 0.1012, 0.4749], ["O", 0.6899, 0.6254, 0.8811], ["O", 0.6062, 0.4185, 0.7173], ["O", 0.1853, 0.5191, 0.8828], ["O", 0.8111, 0.9192, 0.9628], ["P", 0.1615, 0.7797, 0.8286], ["O", 0.5276, 0.5191, 0.7819], ["Zr", 0.2525, 0.6622, 0.5971], ["O", 0.9478, 0.9444, 0.5081], ["O", 0.4944, 0.772, 0.9424], ["O", 0.9251, 0.9781, 0.8965]]}, "structure_after_r2scan": {"lattice_angstrom": [[11.336, 0.0, 0.0], [0.0, 11.336, 0.0], [0.0, 0.0, 31.615]], "sites_fractional": [["Ga", 0.9922, 0.0024, 0.4533], ["Ga", 0.2567, 0.2793, 0.4529], ["Ga", 0.992, 0.492, 0.4388], ["Ga", 0.2503, 0.7598, 0.4385], ["Ga", 0.4977, 0.998, 0.4557], ["Ga", 0.7051, 0.1976, 0.4468], ["Ga", 0.4875, 0.4555, 0.4513], ["Ga", 0.7518, 0.7304, 0.4479], ["As", 0.1266, 0.3705, 0.4008], ["As", 0.3624, 0.1192, 0.4105], ["As", 0.1133, 0.8836, 0.4017], ["As", 0.3899, 0.6233, 0.407], ["As", 0.6235, 0.361, 0.4037], ["As", 0.8636, 0.1116, 0.4045], ["As", 0.6204, 0.8663, 0.409], ["As", 0.8742, 0.6256, 0.3986], ["Ga", 0.9938, 0.2432, 0.3598], ["Ga", 0.2484, 0.0039, 0.3594], ["Ga", 0.9997, 0.7527, 0.3565], ["Ga", 0.255, 0.5041, 0.3602], ["Ga", 0.4902, 0.2413, 0.3608], ["Ga", 0.7432, 0.9898, 0.3594], ["Ga", 0.5019, 0.7476, 0.3594], ["Ga", 0.7438, 0.4933, 0.3584], ["As", 0.125, 0.125, 0.3138], ["As", 0.375, 0.375, 0.3138], ["As", 0.125, 0.625, 0.3138], ["As", 0.375, 0.875, 0.3138], ["As", 0.625, 0.125, 0.3138], ["As", 0.875, 0.375, 0.3138], ["As", 0.625, 0.625, 0.3138], ["As", 0.875, 0.875, 0.3138], ["Ga", 0.0, 0.0, 0.2689], ["Ga", 0.25, 0.25, 0.2689], ["Ga", 0.0, 0.5, 0.2689], ["Ga", 0.25, 0.75, 0.2689], ["Ga", 0.5, 0.0, 0.2689], ["Ga", 0.75, 0.25, 0.2689], ["Ga", 0.5, 0.5, 0.2689], ["Ga", 0.75, 0.75, 0.2689], ["As", 0.125, 0.375, 0.2241], ["As", 0.375, 0.125, 0.2241], ["As", 0.125, 0.875, 0.2241], ["As", 0.375, 0.625, 0.2241], ["As", 0.625, 0.375, 0.2241], ["As", 0.875, 0.125, 0.2241], ["As", 0.625, 0.875, 0.2241], ["As", 0.875, 0.625, 0.2241], ["Ga", 0.0, 0.25, 0.1793], ["Ga", 0.25, 0.0, 0.1793], ["Ga", 0.0, 0.75, 0.1793], ["Ga", 0.25, 0.5, 0.1793], ["Ga", 0.5, 0.25, 0.1793], ["Ga", 0.75, 0.0, 0.1793], ["Ga", 0.5, 0.75, 0.1793], ["Ga", 0.75, 0.5, 0.1793], ["As", 0.125, 0.125, 0.1345], ["As", 0.375, 0.375, 0.1345], ["As", 0.125, 0.625, 0.1345], ["As", 0.375, 0.875, 0.1345], ["As", 0.625, 0.125, 0.1345], ["As", 0.875, 0.375, 0.1345], ["As", 0.625, 0.625, 0.1345], ["As", 0.875, 0.875, 0.1345], ["Ga", 0.9964, 0.0046, 0.0903], ["Ga", 0.2586, 0.2469, 0.0887], ["Ga", 0.9962, 0.5052, 0.0914], ["Ga", 0.2521, 0.7535, 0.0896], ["Ga", 0.4995, 0.0002, 0.0855], ["Ga", 0.7444, 0.2531, 0.0896], ["Ga", 0.5082, 0.4915, 0.0885], ["Ga", 0.7485, 0.7536, 0.0886], ["As", 0.1325, 0.3867, 0.0507], ["As", 0.387, 0.1367, 0.0373], ["As", 0.1273, 0.8871, 0.046], ["As", 0.3917, 0.6323, 0.0469], ["As", 0.6187, 0.3582, 0.0403], ["As", 0.8643, 0.1225, 0.0459], ["As", 0.6286, 0.8718, 0.0392], ["As", 0.8752, 0.6282, 0.0429], ["Ga", 0.9989, 0.2594, 0.0153], ["Ga", 0.2589, 0.0003, 0.0004], ["Ga", 0.0171, 0.749, 0.0046], ["Ga", 0.2402, 0.5319, 0.01], ["Ga", 0.5187, 0.2127, 0.9735], ["Ga", 0.7372, 0.0145, 0.9939], ["Ga", 0.5379, 0.712, 0.9958], ["Ga", 0.7368, 0.5042, 0.0042], ["O", 0.009, 0.7887, 0.9456], ["O", 0.1402, 0.6506, 0.9897], ["O", 0.7095, 0.108, 0.6892], ["O", 0.4309, 0.1435, 0.9258], ["P", 0.0675, 0.214, 0.5187], ["O", 0.5679, 0.4414, 0.5064], ["O", 0.2176, 0.6534, 0.7285], ["P", 0.9307, 0.8148, 0.5241], ["O", 0.4279, 0.931, 0.9003], ["O", 0.4163, 0.5, 0.7139], ["O", 0.2858, 0.7688, 0.9187], ["O", 0.6391, 0.3394, 0.8805], ["P", 0.6699, 0.5224, 0.5146], ["O", 0.1092, 0.6913, 0.6117], ["O", 0.3557, 0.7492, 0.6389], ["P", 0.3592, 0.8756, 0.6564], ["P", 0.1463, 0.1543, 0.9439], ["O", 0.9626, 0.3121, 0.5276], ["O", 0.7718, 0.7634, 0.8291], ["O", 0.778, 0.7809, 0.6562], ["O", 0.1545, 0.6387, 0.4597], ["Zr", 0.0883, 0.9642, 0.6853], ["Zr", 0.4377, 0.5835, 0.8216], ["O", 0.9271, 0.056, 0.6824], ["O", 0.109, 0.7022, 0.8613], ["O", 0.2543, 0.3443, 0.6825], ["Zr", 0.6476, 0.2163, 0.8365], ["O", 0.7895, 0.4513, 0.5246], ["Zr", 0.2618, 0.1758, 0.7172], ["Zr", 0.5757, 0.0249, 0.7198], ["O", 0.0133, 0.7938, 0.6895], ["P", 0.5627, 0.6311, 0.5914], ["O", 0.3818, 0.3195, 0.8509], ["Zr", 0.1569, 0.6387, 0.9243], ["O", 0.5438, 0.7048, 0.8062], ["O", 0.0289, 0.1446, 0.48], ["O", 0.3488, 0.9725, 0.623], ["O", 0.6062, 0.6195, 0.7209], ["O", 0.2274, 0.8796, 0.8336], ["O", 0.6628, 0.593, 0.5568], ["O", 0.7103, 0.3255, 0.7935], ["P", 0.3241, 0.8968, 0.5223], ["Zr", 0.7302, 0.2634, 0.7375], ["O", 0.1816, 0.1162, 0.6671], ["P", 0.2852, 0.3189, 0.8172], ["Zr", 0.2056, 0.0728, 0.6003], ["P", 0.9684, 0.3033, 0.7615], ["O", 0.526, 0.0843, 0.8565], ["O", 0.9365, 0.3704, 0.8886], ["O", 0.1935, 0.5829, 0.5362], ["O", 0.3074, 0.0853, 0.8629], ["P", 0.9222, 0.4271, 0.9331], ["O", 0.8081, 0.103, 0.6154], ["P", 0.7996, 0.6764, 0.8643], ["Zr", 0.9559, 0.1931, 0.8589], ["O", 0.1777, 0.2811, 0.5063], ["P", 0.2162, 0.3591, 0.6342], ["O", 0.0785, 0.3565, 0.6345], ["O", 0.0944, 0.9515, 0.6232], ["O", 0.3705, 0.893, 0.9783], ["O", 0.8521, 0.6706, 0.7511], ["O", 0.2492, 0.8677, 0.4826], ["O", 0.2614, 0.256, 0.6082], ["O", 0.8265, 0.7472, 0.9062], ["O", 0.0441, 0.1543, 0.9129], ["Zr", 0.6206, 0.7447, 0.6649], ["Zr", 0.608, 0.4796, 0.9141], ["O", 0.0869, 0.5327, 0.7841], ["O", 0.0503, 0.7416, 0.519], ["O", 0.6488, 0.8624, 0.7339], ["O", 0.2705, 0.0076, 0.5427], ["O", 0.6804, 0.6018, 0.4763], ["Zr", 0.2267, 0.4931, 0.7312], ["O", 0.7949, 0.1462, 0.8549], ["Zr", 0.0262, 0.672, 0.7389], ["O", 0.2792, 0.5182, 0.953], ["O", 0.9009, 0.5952, 0.8517], ["O", 0.4831, 0.3639, 0.9468], ["Zr", 0.9477, 0.7343, 0.6301], ["O", 0.164, 0.3183, 0.8379], ["P", 0.8502, 0.3421, 0.5009], ["O", 0.0946, 0.2987, 0.7444], ["O", 0.6513, 0.1255, 0.9675], ["O", 0.8923, 0.3942, 0.7359], ["Zr", 0.2029, 0.0436, 0.8101], ["Zr", 0.0491, 0.4889, 0.8411], ["P", 0.8288, 0.1274, 0.66], ["O", 0.3185, 0.7934, 0.5529], ["O", 0.9615, 0.3364, 0.8097], ["O", 0.2964, 0.2093, 0.7876], ["O", 0.5995, 0.578, 0.6342], ["O", 0.4469, 0.5906, 0.5744], ["O", 0.06, 0.5208, 0.7011], ["Zr", 0.9461, 0.4263, 0.6684], ["Zr", 0.3309, 0.3922, 0.912], ["O", 0.6216, 0.5839, 0.9738], ["O", 0.3565, 0.3902, 0.4683], ["O", 0.9978, 0.538, 0.932], ["O", 0.2219, 0.2651, 0.9354], ["O", 0.103, 0.1553, 0.9901], ["O", 0.8791, 0.3777, 0.456], ["P", 0.1042, 0.6199, 0.504], ["O", 0.8962, 0.1898, 0.7575], ["O", 0.0484, 0.0879, 0.8235], ["O", 0.285, 0.6765, 0.8154], ["O", 0.3061, 0.4315, 0.7902], ["O", 0.6246, 0.1294, 0.7671], ["O", 0.8343, 0.7583, 0.4978], ["O", 0.903, 0.8091, 0.5707], ["O", 0.2159, 0.0386, 0.9437], ["O", 0.2636, 0.8911, 0.6897], ["O", 0.4204, 0.108, 0.7139], ["O", 0.0918, 0.7746, 0.7872], ["P", 0.3914, 0.8378, 0.9351], ["O", 0.7666, 0.2405, 0.5009], ["O", 0.4881, 0.886, 0.6764], ["O", 0.4498, 0.921, 0.5054], ["O", 0.8949, 0.5665, 0.6386], ["O", 0.0764, 0.1497, 0.56], ["O", 0.1733, 0.0407, 0.7466], ["O", 0.9573, 0.3398, 0.9667], ["O", 0.0041, 0.5333, 0.4968], ["P", 0.9037, 0.8586, 0.9237], ["O", 0.5801, 0.763, 0.5992], ["Zr", 0.6952, 0.7294, 0.7706], ["O", 0.7913, 0.459, 0.9436], ["O", 0.8435, 0.263, 0.6722], ["P", 0.5415, 0.4972, 0.7306], ["P", 0.423, 0.0678, 0.8867], ["O", 0.2591, 0.4799, 0.6205], ["O", 0.4562, 0.5261, 0.8825], ["O", 0.6004, 0.1059, 0.4714], ["O", 0.6922, 0.6017, 0.8757], ["O", 0.6178, 0.3958, 0.7134], ["O", 0.1941, 0.5023, 0.8815], ["O", 0.8297, 0.9076, 0.9607], ["P", 0.178, 0.7569, 0.8241], ["O", 0.5367, 0.4869, 0.7793], ["Zr", 0.2683, 0.6505, 0.5921], ["O", 0.9598, 0.9361, 0.5064], ["O", 0.4987, 0.7577, 0.9403], ["O", 0.9385, 0.9384, 0.8896]]}, "definitions": "The barrier for holes is the channel's valence edge less the insulator's, and that for electrons is the insulator's conduction edge less the channel's. By our own rule, the glass's valence edge passes over one filled level for every 20 anions, which in oxides usually puts it 0.2 to 0.7 eV under the highest, and with nitrogen can put it further. Its conduction edge passes over up to as many empty levels that are spread over fewer than ten atoms.", "run_times": ["r²SCAN and HSE06 on the channel's crystal in our DFT code (8 atoms): 46 s on 16 vCPUs (Intel Xeon).", "melt, quench and vibrations of the glass with PET-MAD, 6 runs (104 atoms): 822 to 900 s each on 4 vCPUs (Intel Xeon).", "r²SCAN relaxation of the glass in our DFT code, 6 runs (104 atoms): 122 to 902 s each on 16 vCPUs (AMD EPYC, Intel Xeon).", "levels of the glass in our DFT code, once with HSE06 and twice with dielectric-dependent PBE0, 6 runs (104 atoms): 188 to 591 s each on 16 vCPUs (AMD EPYC, Intel Xeon).", "melt and quench of the insulator on the channel with PET-MAD, 10 runs (230 atoms): 764 to 1,260 s each on 16 vCPUs (AMD EPYC).", "r²SCAN relaxation of the stack in our DFT code, 10 runs (230 atoms): 311 to 726 s each on 16 vCPUs (AMD EPYC, Intel Xeon)."]}